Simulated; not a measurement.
{"formula": "La3Ni3Cu", "space_group": "Cmcm", "property": "electric field gradients and quadrupole couplings", "method": {"name": "r²SCAN", "program": "our DFT code", "known_error": "In our tests on 74 crystals, 83 quadrupole couplings of various elements lay typically 10% from the measured ones, and within 25% four times in five, though small ones can be far off."}, "notes": ["The gradients are for atoms at rest. Vzz is the tensor's principal value of largest size. A coupling is the size of eQVzz/h, for the isotope's tabulated quadrupole moment Q (Stone, IAEA, INDC(NDS)-0833, 2021). A site's number counts its element's sites in the structure's order."], "caution": "Some of these results are doubtful; see the notes after them.", "structure": {"cell": {"a": 4.32, "b": 9.862, "c": 13.426}, "sites": [["La", "4c", 0, -0.003, 0.25], ["La", "8f", 0, 0.2798, 0.1029], ["Ni", "4c", 0, 0.6982, 0.25], ["Ni", "8f", 0, 0.4344, 0.5815], ["Cu", "4a", 0, 0, 0]], "relaxed_in": "r²SCAN", "starting_structure": "a calculated one from the Alexandria database"}, "values": {"sites": {"La1": {"Vzz_1e21_V_per_m2": 9.1, "asymmetry": 0.45, "isotope": "139La", "quadrupole_coupling_size_MHz": 45.3, "highest_NQR_line_MHz": 9.51}, "La2": {"Vzz_1e21_V_per_m2": 10.7, "asymmetry": 0.46, "isotope": "139La", "quadrupole_coupling_size_MHz": 53.4, "highest_NQR_line_MHz": 11.2}, "Ni1": {"Vzz_1e21_V_per_m2": -3.57, "asymmetry": 0.6, "isotope": "61Ni", "quadrupole_coupling_size_MHz": 14.0, "highest_NQR_line_MHz": 7.4}, "Ni2": {"Vzz_1e21_V_per_m2": 6.58, "asymmetry": 0.28, "isotope": "61Ni", "quadrupole_coupling_size_MHz": 25.8, "highest_NQR_line_MHz": 13.1}, "Cu": {"Vzz_1e21_V_per_m2": -6.73, "asymmetry": 0.91, "Vzz_axis": "along a", "isotope": "63Cu", "quadrupole_coupling_size_MHz": 35.8, "highest_NQR_line_MHz": 20.2}}}, "ground_state": {"method": "r²SCAN", "program": "our DFT code", "energy_above_hull_meV_per_atom": 3, "magnetic_order": "none"}, "notes_on_the_results": {"notes": ["By Löwdin's projections, Cu's d orbitals hold 9.72 electrons, and dxy + dx²−y² − (dxz + dyz)/2 − dz² is +0.01, with z along the axis of Vzz. These counts move charge from anions to cations, so they compare only between sites with like neighbours, and to about 0.03 electron. A positive imbalance makes Vzz more positive, but uneven p orbitals, which aren't counted, often outweigh it.", "The gradient at Ni1 and Ni2 is less sure than the known error says. In our repeats of gradients over 0.3 × 10²¹ V/m² that passed our other checks, our DFT code's and VASP's sizes differed by over a quarter at 17 of 48 sites of Ni and 12 of 44 of Ir, against 4% of all others.", "At La1, La2, Ni1 and Ni2, a coarser mesh of k-points may change the gradient by up to a quarter, or by 0.04 × 10²¹ V/m² where it is small.", "Where the asymmetry is near 1, Vzz's sign and axis say little."]}, "run_times": {"this_property": ["Our DFT code, r²SCAN single point with electric field gradients, 2 runs (14 atoms): 23 s (324 k-points) and 47 s (768 k-points) on 16 vCPUs (AMD EPYC).", "Our DFT code, r²SCAN single point (14 atoms, 324 k-points): 38 s on 16 vCPUs (AMD EPYC).", "Together these used 29 vCPU-minutes."]}}